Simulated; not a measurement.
{"formula": "Ca2Pt3InGa4", "space_group": "P-4m2", "property": "Bader charges", "method": {"name": "r²SCAN, with Bader's analysis of the density", "program": "our DFT code", "known_error": "In our tests on over 100 crystals, our DFT code's and VASP's mean charges of an element differed by 0.01 e in the median, and by about 0.3 e at most, in perchlorates, where our DFT code's match a calculation with all the electrons."}, "notes": ["Sites are numbered by element in the order of the structure's list, and are given only where an element's atoms differ by 0.05 e or more.", "A Bader charge is not an oxidation state: in a salt it's usually smaller, and in an alloy it also counts how the atoms share the space.", "Our own script averages the atoms' charges, and gives any maximum of the density on a bond between two like atoms of a non-metal or metalloid to those atoms.", "Electrons between the atoms, as in an electride, count as an atom's unless the density has a maximum there.", "The values leave out spin–orbit coupling."], "values": {"mean_charges_e": {"Ca": 1.45, "Pt": -1.43, "In": 0.2, "Ga": 0.3}, "charges_of_unlike_sites_e": {"Pt1": -1.24, "Pt2": -1.53, "Ga1": 0.53, "Ga2": 0.52, "Ga3": 0.07}, "mean_basin_volumes_Å3": {"Ca": 14.0, "Pt": 27.3, "In": 20.8, "Ga": 16.3}}, "structure": {"cell": {"a": 4.231, "c": 10.932}, "sites": [["Ca", "2g", 0, 0.5, 0.2589], ["Pt", "1a", 0, 0, 0], ["Pt", "2g", 0, 0.5, 0.6269], ["In", "1b", 0.5, 0.5, 0], ["Ga", "1c", 0.5, 0.5, 0.5], ["Ga", "1d", 0, 0, 0.5], ["Ga", "2g", 0, 0.5, 0.8518]], "relaxed_in": "r²SCAN", "starting_structure": "a calculated one from the Alexandria database"}, "ground_state": {"method": "r²SCAN", "program": "our DFT code", "energy_above_hull_meV_per_atom": 51, "magnetic_order": "none"}, "run_times": {"this_property": ["Our DFT code, r²SCAN single point with Bader charges (10 atoms, 432 k-points): 38 s on 4 vCPUs (AMD EPYC)."]}}